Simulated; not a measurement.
{"formula": "Mg2RhAg2", "space_group": "Cmmm", "property": "plasma frequency and Fermi velocity", "method": {"name": "r²SCAN", "program": "The DFT code and BoltzTraP2 26.3.1", "known_error": "In our tests on 28 metals, its plasma frequencies missed the measured ones by 13% in the median and were mostly too high, most of all in the magnets Fe and FeSn, at 1.7 and 2.6 times the measured."}, "notes": ["BoltzTraP2 interpolated the bands from 396 irreducible k-points. The sums over the Fermi surface are at 300 K, without spin–orbit coupling. The plasma frequency is Drude's, unscreened. All electrons are taken to have one mean free path λ, which isn't calculated. Correlations that make electrons heavier are left out."], "values": {"plasma_frequency_eV": 5.88, "rms_fermi_velocity_1e5_m_per_s": 9.42, "resistivity_times_mean_free_path_1e-16_ohm_m2": 14.0, "lowest_plasma_frequency_eV": 5.63, "highest_plasma_frequency_eV": 6.23, "resistivity_times_mean_free_path_along_best_axis_1e-16_ohm_m2": 13.8, "resistivity_times_mean_free_path_along_worst_axis_1e-16_ohm_m2": 14.5}, "structure": {"cell": {"a": 3.173, "b": 17.311, "c": 3.123}, "sites": [["Mg", "4i", 0, 0.084, 0], ["Rh", "2c", 0.5, 0, 0.5], ["Ag", "4j", 0, 0.3158, 0.5]], "relaxed_in": "r²SCAN", "starting_structure": "a calculated one from the Alexandria database"}, "ground_state": {"method": "r²SCAN", "program": "dft", "energy_above_hull_meV_per_atom": 74, "magnetic_order": "none"}, "notes_on_the_results": {"notes": ["The plasma frequency is 6.23 eV along b, 5.76 along a and 5.63 along c, with a root mean square of 5.88. On their own k-mesh, these sums have 0.26 states per eV and atom at the Fermi level.", "The resistivity times λ is 13.8 × 10⁻¹⁶ Ω m² along a, 13.9 along b and 14.5 along c, with a harmonic mean of 14.0."]}, "run_times": {"this_property": ["r²SCAN single point with band energies, 3 runs (5 atoms, 528 k-points): from 12 s (bands at 160 k-points) to 15 s (bands at 396 k-points) on 4 vCPUs (AMD EPYC), summing to 41 s.", "BoltzTraP2, band interpolation and Boltzmann transport, 2 runs (5 atoms, 5 bands): 10 s (396 irreducible k-points) and 11 s (160 irreducible k-points) on 4 vCPUs (AMD EPYC).", "Together these used 4.1 vCPU-minutes."]}}